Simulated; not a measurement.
{"formula": "TiNb3Se6", "space_group": "P6_322", "property": "band gap", "method": {"name": "HSE06, without phonons or spin–orbit coupling", "program": "dft", "known_error": "In our tests on 44 magnetic insulators of 3d metals, HSE06 missed the measured gap, mostly an edge of absorption, by 0.7 eV on average, and was usually too wide."}, "notes": ["The least direct gap is taken within one spin.", "HSE06 can hold up moments and open a false gap in a compound that is really a metal, as many with one d electron or a mixed valence are.", "The remaining notes are on the crystal's structure and ground state.", "Without a U, r²SCAN can turn an insulating sulfide or selenide with moments into a metal, as r²SCAN did GaV₄S₈ in our tests, though most such metals had no gap in HSE06 either.", "r²SCAN can give a metal moments that are too large, or that the real one lacks, and can choose the wrong order."], "caution": "The crystal's structure or ground state is in some doubt; see the notes after the results.", "structure": {"cell": {"a": 6.046, "c": 13.094}, "sites": [["Ti", "2c", "1/3", "2/3", 0.25], ["Nb", "2a", 0, 0, 0], ["Nb", "4f", "1/3", "2/3", 0.5001], ["Se", "12i", 0.0026, 0.333, 0.8728]], "relaxed_in": "r²SCAN", "starting_structure": "a calculated one from the Materials Project"}, "values": {"band_gap_eV": 0.19, "gap_type": "indirect", "valence_top_at": "Γ", "conduction_bottom_at": "M", "least_direct_gap_eV": 0.54, "least_direct_gap_at": "Γ", "sizes_of_the_largest_moments_within_atomic_spheres_μB": {"Ti": 0.86}}, "ground_state": {"method": "r²SCAN", "program": "dft", "energy_above_hull_meV_per_atom": 0, "band_gap_eV": 0.0, "magnetic_order": "ferromagnetic", "kind_of_order_is_decided_in_this_method": false}, "notes_on_the_results": {"notes": ["Both edges belong to the majority spin.", "The remaining notes are on the crystal's structure and ground state.", "The magnetic order is undecided, since the lowest states are too close to rank with confidence."]}, "run_times": {"this_property": ["HSE06 single point with band energies, 3 runs (20 atoms, 42 k-points, spin-polarised): from 3.1 min (bands at 6 k-points) to 4.0 min (bands at 5 k-points) on 32 vCPUs (Intel Xeon), summing to 10 min.", "PBEsol+U single point, 6 runs (20 atoms, 12 k-points, spin-polarised): 17 to 55 s each on 4 vCPUs (AMD EPYC), summing to 2.8 min.", "PBEsol+U search for the lowest filling of the orbitals (20 atoms, 12 k-points, spin-polarised, light settings): 17 min on 4 vCPUs (AMD EPYC).", "Together these used 6.8 vCPU-hours."]}}